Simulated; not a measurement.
{"material": "amorphous SiO₂/largely crystalline HfO₂ with an oxide layer of 50% B and 50% In", "family": "dipole layers between amorphous silica and largely crystalline hafnia", "design": {"dopant": "B", "codopant": "In", "share": 50}, "added_cations_1e14_per_cm2": {"B": 3.63, "In": 3.63}, "method": "Learned potentials made this structure. NEP89 quenched the two films, and PET-MAD relaxed them, and then, with every mass set to 25 u, melted the middle of the stack at 5000 K, held it at 3200 K for 4.5 ps, cooled it to 1400 K in 9 ps and then to 100 K, and relaxed it. r²SCAN at 500 eV (PAW, Γ point, dipole correction) then relaxed it for up to 12 steps, towards 0.12 eV/Å. Atoms tagged 0 stayed where the potentials put them, and those tagged 2 moved as one body. The undoped stacks' and crystalline oxides' values were calculated beforehand in the DFT code, with the same PAW files. A threshold shift is the vacuum step of a blank, which is the same stack with a layer of HfO₂, less this stack's.", "check_against_measurements": "This method missed its check: for six elements, differences between mean shifts were 0.32 V off, where 0.25 was allowed and predicting no change gives 0.44. That supports a large change's direction, and not its size. The other quantities are unchecked. No measured shift was compared for B. No measured shift was compared for In.", "limits": "There is no silicon channel, gate metal or fixed charge, and the layer was put at the interface by hand. The potentials have no explicit long-range electrostatics. PET-MAD's energies favour large dipoles more than r²SCAN's do, so it probably exaggerates differences between layers. The slab's free faces can set its gap. The melt's height is fixed by an assumed volume for each oxide, which the added thickness mostly repeats.", "note": "This is one small glass. Its step scatters from glass to glass by 0.6 to 1.2 V, depending on the layer, so only the mean of many is a prediction. A state's shares are as the DFT code divides it among the atoms, and another division would give other shares.", "zero_of_the_shifts": "The blank only adds HfO₂ to HfO₂, which should shift nothing, yet its vacuum step lies 0.26 ± 0.05 V from that of the stack with no layer, for an unknown cause. So the zero of these shifts is unsure by about that much, and those from the blank were mostly more negative than the measured ones. This layer's mean shift is negative from the blank and positive from the stack with no layer, so the calculation doesn't show which way it moves a threshold.", "threshold_shift_of_all_cells_V": {"mean": -0.071, "standard_error": 0.074, "cells": 126, "mean_from_the_stack_with_no_layer": 0.189}, "r2SCAN": {"vacuum_step_hafnia_less_silica_eV": -1.178, "slab_gap_eV": 2.768, "highest_filled_state_shares": {"Si": 0.07, "O": 0.93, "Hf": 0.0, "B": 0.0, "In": 0.0}, "lowest_empty_state_shares": {"Si": 0.01, "O": 0.5, "Hf": 0.04, "B": 0.02, "In": 0.43}, "threshold_shift_V": -0.601, "largest_force_left_eV_per_angstrom": 0.117, "dopants": {"B": {"effective_coordination_number": 2.97, "oxygen_bond_angstrom": 1.376, "share_of_its_oxygens_on_Si": 0.2, "share_of_its_oxygens_on_Hf": 0.5}, "In": {"effective_coordination_number": 4.76, "oxygen_bond_angstrom": 2.143, "share_of_its_oxygens_on_Si": 0.06, "share_of_its_oxygens_on_Hf": 0.81}}, "Si_O_Si_bridges": 45, "oxygens_on_one_Si": 5, "O_O_bonds": 0}, "structure_from_the_learned_potentials": {"cell_angstrom": [10.5, 10.5, 29.0], "elements": "Si O O Si O O O O O O O O O O Si O O O O Si O Si O Si O O O Si O O Si O Si Si O O O O O Si O O Si Si Si Si Si O O O O O O Si Si O O O Si Si Si Si O O O O O O Si Si O O O O O Hf O O Hf Hf O O O Hf Hf O Hf O Hf O O Hf O O O O O O O O O O Hf Hf O Hf O Hf Hf Hf O O Hf O O O O O O O O Hf O O O O O O Hf O O Hf O Hf Hf O Hf O Hf Hf Hf O O O O B O O O O B B O B O In In O In O O O O In", "tags": "01100000110010110111111101010010011001101110101111100110110000110000011012222112121222122211122222122121112111112111221112112121122211112221212211111111111111111111", "positions_angstrom": [[5.218, 5.362, 8.097], [1.583, 6.357, 11.855], [7.875, 3.879, 9.096], [4.324, 3.213, 6.208], [1.137, 1.319, 6.024], [6.629, 0.207, 6.227], [0.399, 10.289, 8.178], [4.559, 6.758, 7.538], [1.355, 4.454, 10.026], [6.865, 3.169, 15.927], [2.836, 3.386, 5.566], [2.194, 7.564, 6.754], [1.017, 8.256, 9.938], [7.838, 1.337, 8.344], [1.128, 2.95, 9.395], [8.269, 6.567, 9.703], [4.456, 1.588, 6.337], [9.186, 9.368, 10.022], [5.654, 6.855, 11.932], [10.369, 0.707, 13.543], [5.677, 5.544, 9.585], [4.533, 9.704, 9.467], [3.764, 0.045, 10.568], [7.391, 3.419, 12.355], [0.028, 6.51, 5.606], [9.448, 10.401, 12.485], [10.154, 7.907, 7.759], [1.148, 7.886, 11.516], [5.563, 3.87, 5.332], [4.366, 4.037, 7.631], [1.986, 2.14, 12.077], [4.326, 9.26, 6.386], [7.028, 4.199, 6.034], [8.363, 5.371, 8.772], [10.142, 8.011, 12.121], [3.38, 8.829, 8.75], [7.637, 2.713, 6.242], [5.67, 8.789, 10.152], [3.022, 1.017, 12.696], [1.472, 2.885, 6.303], [3.742, 5.271, 11.05], [7.487, 8.758, 12.057], [5.939, 8.435, 11.717], [0.607, 7.782, 6.436], [2.203, 4.953, 11.342], [0.201, 0.11, 6.557], [9.019, 9.098, 11.64], [6.098, 4.211, 11.766], [0.526, 1.916, 12.703], [9.343, 1.366, 14.619], [4.84, 9.333, 12.588], [1.792, 2.91, 7.894], [9.182, 0.542, 6.246], [5.327, 5.479, 11.16], [8.435, 2.427, 9.514], [9.522, 5.233, 7.655], [8.004, 2.442, 11.13], [1.898, 1.984, 10.448], [10.381, 8.952, 8.991], [7.81, 1.194, 6.742], [5.103, 0.162, 6.778], [3.623, 8.076, 7.325], [10.058, 2.493, 9.346], [8.4, 4.5, 13.071], [5.194, 0.178, 8.386], [0.514, 9.245, 5.722], [6.644, 5.122, 7.329], [0.252, 3.848, 5.83], [9.777, 5.136, 6.068], [3.447, 10.058, 12.069], [2.261, 8.93, 12.136], [8.309, 4.967, 5.346], [1.096, 10.409, 14.263], [5.325, 8.292, 21.843], [5.326, 5.573, 21.659], [1.828, 6.828, 23.24], [1.828, 5.574, 21.659], [8.658, 7.712, 16.478], [8.583, 5.602, 19.64], [5.323, 1.572, 23.232], [7.038, 1.656, 19.646], [3.573, 0.279, 23.597], [3.739, 7.044, 20.096], [7.074, 9.41, 22.129], [0.076, 4.165, 22.146], [1.822, 3.047, 21.85], [3.429, 8.274, 18.448], [7.072, 2.719, 23.666], [8.822, 1.572, 23.235], [8.825, 3.05, 21.853], [8.746, 4.322, 18.054], [1.891, 0.689, 19.481], [8.935, 1.834, 17.799], [7.074, 7.974, 23.662], [1.818, 0.324, 21.645], [8.829, 5.578, 21.665], [8.822, 0.325, 21.646], [1.827, 8.294, 21.842], [2.805, 8.188, 16.2], [0.073, 2.719, 23.668], [5.323, 0.321, 21.645], [5.314, 4.013, 17.965], [3.575, 4.162, 22.139], [2.154, 10.051, 15.925], [0.049, 1.823, 19.846], [5.216, 5.68, 19.408], [3.577, 7.976, 23.661], [2.077, 5.741, 19.58], [7.082, 2.988, 18.135], [0.014, 3.205, 18.401], [6.866, 6.872, 19.882], [3.561, 4.377, 19.966], [5.326, 6.826, 23.241], [6.83, 2.476, 13.562], [7.133, 9.623, 19.995], [3.7, 1.646, 19.276], [7.072, 0.278, 23.601], [3.578, 5.531, 23.614], [0.277, 6.854, 16.355], [1.428, 7.464, 18.79], [0.056, 4.661, 19.968], [3.576, 9.41, 22.125], [6.966, 4.322, 19.925], [3.598, 4.5, 15.846], [7.076, 5.531, 23.619], [9.092, 7.354, 18.947], [8.826, 8.297, 21.851], [0.002, 9.723, 19.746], [8.808, 0.501, 19.557], [5.326, 3.046, 21.847], [0.083, 5.531, 23.622], [1.822, 1.572, 23.233], [0.188, 9.904, 16.557], [5.34, 0.327, 19.452], [7.169, 8.089, 18.287], [6.805, 5.655, 14.462], [0.077, 9.412, 22.127], [0.07, 0.277, 23.602], [8.828, 6.829, 23.247], [10.41, 8.451, 17.905], [7.075, 4.164, 22.144], [2.153, 9.865, 18.002], [3.573, 2.72, 23.662], [0.08, 7.975, 23.661], [2.285, 3.712, 12.402], [8.083, 5.358, 14.147], [3.578, 6.233, 17.934], [3.924, 0.613, 16.088], [6.156, 1.0, 15.244], [8.431, 9.774, 17.893], [5.229, 0.92, 16.296], [9.452, 6.784, 15.844], [3.559, 9.733, 20.032], [6.659, 2.266, 14.892], [9.176, 5.888, 14.85], [3.342, 3.239, 17.793], [5.626, 5.108, 16.004], [6.198, 6.458, 17.545], [2.24, 6.051, 16.276], [5.754, 1.249, 17.544], [1.544, 4.587, 17.879], [1.572, 2.003, 17.773], [5.318, 9.109, 18.187], [8.881, 0.372, 16.228]]}, "structure_after_r2SCAN": {"cell_angstrom": [10.5, 10.5, 29.0], "elements": "Si O O Si O O O O O O O O O O Si O O O O Si O Si O Si O O O Si O O Si O Si Si O O O O O Si O O Si Si Si Si Si O O O O O O Si Si O O O Si Si Si Si O O O O O O Si Si O O O O O Hf O O Hf Hf O O O Hf Hf O Hf O Hf O O Hf O O O O O O O O O O Hf Hf O Hf O Hf Hf Hf O O Hf O O O O O O O O Hf O O O O O O Hf O O Hf O Hf Hf O Hf O Hf Hf Hf O O O O B O O O O B B O B O In In O In O O O O In", "tags": "01100000110010110111111101010010011001101110101111100110110000110000011012222112121222122211122222122121112111112111221112112121122211112221212211111111111111111111", "positions_angstrom": [[5.218, 5.362, 8.097], [1.425, 6.302, 11.848], [7.913, 3.893, 9.173], [4.324, 3.213, 6.208], [1.137, 1.319, 6.024], [6.629, 0.207, 6.227], [0.399, 10.289, 8.178], [4.559, 6.758, 7.538], [1.272, 4.405, 10.008], [6.3, 2.529, 15.605], [2.836, 3.386, 5.566], [2.194, 7.564, 6.754], [1.002, 8.268, 9.953], [7.838, 1.337, 8.344], [1.083, 2.897, 9.388], [8.282, 6.581, 9.711], [4.456, 1.588, 6.337], [9.118, 9.31, 9.944], [5.635, 6.728, 11.912], [10.161, 0.664, 13.444], [5.652, 5.508, 9.59], [4.539, 9.692, 9.468], [3.782, 0.02, 10.594], [6.955, 2.978, 12.163], [0.028, 6.51, 5.606], [9.297, 10.485, 12.256], [10.154, 7.907, 7.759], [1.091, 7.864, 11.522], [5.563, 3.87, 5.332], [4.366, 4.037, 7.631], [1.894, 2.085, 12.105], [4.326, 9.26, 6.386], [7.028, 4.199, 6.034], [8.396, 5.371, 8.802], [10.092, 8.07, 12.117], [3.38, 8.829, 8.75], [7.637, 2.713, 6.242], [5.64, 8.717, 10.133], [2.918, 0.936, 12.705], [1.472, 2.885, 6.303], [3.608, 5.341, 10.988], [7.441, 8.661, 12.037], [5.894, 8.321, 11.69], [0.607, 7.782, 6.436], [2.1, 4.924, 11.316], [0.201, 0.11, 6.557], [8.934, 9.081, 11.556], [5.756, 3.946, 11.623], [0.441, 1.928, 12.792], [9.079, 1.13, 14.567], [4.799, 9.213, 12.568], [1.792, 2.91, 7.894], [9.182, 0.542, 6.246], [5.205, 5.376, 11.13], [8.386, 2.381, 9.488], [9.522, 5.233, 7.655], [7.696, 2.14, 10.952], [1.806, 1.922, 10.473], [10.381, 8.952, 8.991], [7.81, 1.194, 6.742], [5.103, 0.162, 6.778], [3.623, 8.076, 7.325], [10.015, 2.445, 9.367], [8.006, 3.932, 12.929], [5.194, 0.178, 8.386], [0.514, 9.245, 5.722], [6.644, 5.122, 7.329], [0.252, 3.848, 5.83], [9.777, 5.136, 6.068], [3.426, 9.996, 12.076], [2.258, 8.84, 12.145], [8.309, 4.967, 5.346], [0.809, 10.211, 14.068], [4.769, 7.54, 21.486], [4.77, 4.821, 21.301], [1.273, 6.076, 22.883], [1.272, 4.822, 21.301], [8.113, 7.019, 16.228], [8.039, 4.908, 19.286], [4.767, 0.82, 22.874], [6.49, 0.94, 19.32], [3.018, -0.473, 23.239], [3.205, 6.316, 19.75], [6.518, 8.658, 21.771], [-0.48, 3.413, 21.789], [1.267, 2.296, 21.492], [2.887, 7.548, 18.104], [6.516, 1.968, 23.309], [8.266, 0.82, 22.877], [8.269, 2.299, 21.496], [8.204, 3.628, 17.706], [1.342, -0.028, 19.146], [8.39, 1.14, 17.485], [6.518, 7.222, 23.305], [1.263, -0.428, 21.288], [8.273, 4.827, 21.307], [8.266, -0.426, 21.288], [1.271, 7.542, 21.485], [2.296, 7.464, 15.854], [-0.483, 1.967, 23.31], [4.768, -0.43, 21.287], [4.765, 3.291, 17.636], [3.019, 3.41, 21.781], [1.696, 9.362, 15.613], [-0.488, 1.121, 19.497], [4.682, 4.962, 19.072], [3.021, 7.224, 23.304], [1.522, 5.019, 19.234], [6.545, 2.286, 17.809], [-0.529, 2.5, 18.044], [6.337, 6.16, 19.539], [3.002, 3.645, 19.611], [4.77, 6.074, 22.884], [6.315, 1.918, 13.232], [6.599, 8.897, 19.631], [3.17, 0.904, 18.901], [6.516, -0.474, 23.244], [3.022, 4.779, 23.256], [-0.233, 6.18, 16.154], [0.91, 6.773, 18.505], [-0.484, 3.934, 19.615], [3.02, 8.659, 21.767], [6.429, 3.604, 19.577], [3.059, 3.788, 15.5], [6.52, 4.779, 23.261], [8.58, 6.675, 18.654], [8.27, 7.545, 21.493], [-0.524, 9.032, 19.408], [8.248, -0.195, 19.215], [4.77, 2.295, 21.49], [-0.473, 4.78, 23.264], [1.266, 0.82, 22.876], [-0.339, 9.072, 16.057], [4.8, -0.402, 19.096], [6.656, 7.388, 17.936], [6.34, 5.062, 14.254], [-0.479, 8.661, 21.769], [-0.486, -0.474, 23.244], [8.272, 6.077, 22.89], [9.898, 7.79, 17.609], [6.519, 3.413, 21.786], [1.564, 9.145, 17.652], [3.017, 1.968, 23.305], [-0.476, 7.223, 23.303], [2.234, 3.672, 12.364], [7.625, 4.76, 13.98], [3.043, 5.507, 17.595], [3.521, -0.172, 15.716], [5.75, 0.338, 14.894], [7.941, 9.11, 17.539], [4.806, 0.194, 15.94], [8.959, 6.125, 15.642], [2.994, 9.004, 19.672], [6.158, 1.645, 14.558], [8.73, 5.235, 14.657], [2.804, 2.53, 17.442], [5.069, 4.422, 15.692], [5.663, 5.743, 17.236], [1.705, 5.341, 15.938], [5.286, 0.522, 17.196], [1.003, 3.874, 17.524], [1.041, 1.274, 17.43], [4.775, 8.39, 17.846], [8.477, -0.25, 15.866]]}, "run_times": ["melt and quench of 2 cells with the learned potential PET-MAD, 64 runs (164 atoms): 2,041 to 6,182 s each on 4 vCPUs (AMD EPYC, Intel Xeon).", "r²SCAN relaxation, 128 runs (164 atoms): 115 to 1,090 s each on 16 vCPUs (AMD EPYC, Intel Xeon).", "HSE06 single point, 4 runs (164 atoms): 442 to 849 s each on 16 vCPUs (AMD EPYC, Intel Xeon)."]}